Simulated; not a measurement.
{"formula": "Eu2H3Cl", "space_group": "P-3m1", "property": "dielectric response", "method": {"name": "PBEsol+U (U = 8.8 eV on Eu) perturbation theory, at 0 K, in its magnetic order", "program": "dft", "known_error": "In our tests of PBEsol on magnetic insulators, nearly all with a U, the electronic permittivity was typically 17% above the measured one (17 crystals, whose mean errors ran from 5 to 40%), and the static one typically 15% off, mostly too high, and at worst by about 43% (19, many measured at room temperature)."}, "notes": ["The indices and the reflectance, at normal incidence, hold well below the gap and above the vibrations, and the polarisability is by Clausius and Mossotti's relation. A single permittivity is a mean over directions, and the single index and the reflectance follow from the mean electronic permittivity. The principal indices are listed lowest first, and the birefringence is their spread.", "Tensors have x along a and y in the plane of a and b, and a Born tensor is that of the atom at its site's listed position, with a row for each direction of the field. An element's sites are numbered in the structure's order.", "The listed frequencies are harmonic, at Γ and transverse, with each degenerate set given once. Stability away from Γ wasn't calculated.", "The remaining notes are on the crystal's structure and ground state.", "r²SCAN can make the volume of a compound of divalent Eu 5% too small.", "r²SCAN puts europium's filled 4f states too high, so the real gap may be much wider than r²SCAN's.", "r²SCAN can choose the wrong magnetic order, or give one to a crystal that really has none."], "caution": "Some of these results are doubtful; see the notes after them.", "values": {"static_permittivity": 13.4, "electronic_permittivity": 5.6, "ionic_permittivity": 7.82, "refractive_index": 2.37, "principal_refractive_indices": [2.167, 2.46, 2.46], "birefringence": 0.293, "reflectance_below_the_gap": 0.165, "electronic_polarisability_Å3_per_formula_unit": 13.6, "static_permittivity_tensor": [[15.7, 0, 0], [0, 15.7, 0], [0, 0, 8.78]], "electronic_permittivity_tensor": [[6.05, 0, 0], [0, 6.05, 0], [0, 0, 4.7]], "born_charges_e": [{"site": "Eu", "mean": 2.27, "tensor": [[2.42, 0, 0], [0, 2.42, 0], [0, 0, 1.97]]}, {"site": "H1", "mean": -1.19, "tensor": [[-1.39, 0, 0], [0, -1.39, 0], [0, 0, -0.78]]}, {"site": "H2", "mean": -0.99, "tensor": [[-1.08, 0, 0], [0, -1.08, 0], [0, 0, -0.81]]}, {"site": "Cl", "mean": -1.36, "tensor": [[-1.28, 0, 0], [0, -1.28, 0], [0, 0, -1.53]]}], "infrared_active_frequencies_cm-1": [128, 170, 515, 699, 819, 1043], "permittivity_that_each_adds": [1.79, 0.83, 4.35, 0.15, 0.38, 0.32], "other_optical_frequencies_cm-1": [78, 132, 803, 1017], "highest_polar_longitudinal_frequency_cm-1": 1101}, "structure": {"cell": {"a": 4.021, "c": 6.755}, "sites": [["Eu", "2d", "1/3", "2/3", 0.2007], ["H", "1a", 0, 0, 0], ["H", "2d", "1/3", "2/3", 0.8457], ["Cl", "1b", 0, 0, 0.5]], "relaxed_in": "r²SCAN", "starting_structure": "a calculated one from the Materials Project"}, "ground_state": {"method": "r²SCAN", "program": "dft", "energy_above_hull_meV_per_atom": 10, "magnetic_order": "ferromagnetic", "kind_of_order_is_decided_in_this_method": false}, "notes_on_the_results": {"notes": ["In r²SCAN the gap is under 0.3 eV, so the crystal was relaxed again in PBEsol+U, with a U of 8.8 eV on Eu. These results are for that crystal, and the structure that is given is the one from which it began. The new cell is 0.7% smaller, and its gap on the k-mesh is 0.64 eV.", "The k-mesh may be coarse for the vibrations. It wasn't refined further, since a small error in their forces would change the static permittivity by under 4%.", "The least direct gap is only 0.92 eV in PBEsol+U, whose gaps are usually too narrow, so the electronic permittivity and the figures that grow with it may be too large. In our tests r²SCAN's ε∞ was 7% above measurement in GaAs, but 29% in Cu₂O, whose band edge has d states.", "Of the 7.82 that the ions add to the mean permittivity, 4.35 comes from the vibration at 515 cm⁻¹ (kinetic energy 99% H), 1.79 from that at 128 cm⁻¹ (90% Cl and 10% Eu) and 0.83 from that at 170 cm⁻¹ (89% Cl and 11% Eu). The polar vibrations' mean frequency, weighted by what each adds and taken over inverse squares, is 225 cm⁻¹.", "The lowest optical vibration's kinetic energy is 100% Eu, and the highest one's 100% H.", "With so narrow a gap the electronic permittivity can be far off.", "The structure's symmetry forbids piezoelectricity.", "The remaining notes are on the crystal's structure and ground state.", "The magnetic order is undecided, since the lowest states are too close to rank with confidence.", "The gap depends on the order: in r²SCAN and on the same k-points, another state, with opposed spins and no net moment, has a gap that is 0.19 eV wider."]}, "run_times": {"this_property": ["PBEsol+U single point, 3 runs (6 atoms, spin-polarised): from 5 s (144 k-points) to 10 s (576 k-points) on 4 vCPUs (Intel Xeon), summing to 23 s.", "PBEsol+U relaxation (6 atoms, 243 k-points, spin-polarised, 5 steps): 9 s on 4 vCPUs (Intel Xeon).", "PBEsol+U single point with band energies, 3 runs (6 atoms, 450 k-points, spin-polarised): from 9 s (bands at 26 k-points) to 16 s (bands at 174 k-points) on 4 vCPUs (Intel Xeon), summing to 34 s.", "PBEsol+U DFPT Γ-point phonons, permittivity and Born charges with their ground state (6 atoms, 288 k-points, 1,536-point k-mesh for the density and further k-points of its own for the field's response, spin-polarised): 46 s on 16 vCPUs (AMD EPYC).", "Together these used 17 vCPU-minutes."]}}